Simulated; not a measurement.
{"formula": "YPd5Ga", "space_group": "P4/mmm", "property": "plasma frequency and Fermi velocity", "method": {"name": "r²SCAN", "program": "The DFT code and BoltzTraP2 26.3.1", "known_error": "In our tests on 28 metals, its plasma frequencies missed the measured ones by 13% in the median and were mostly too high, most of all in the magnets Fe and FeSn, at 1.7 and 2.6 times the measured."}, "notes": ["BoltzTraP2 interpolated the bands from 175 irreducible k-points. The sums over the Fermi surface are at 300 K, without spin–orbit coupling. The plasma frequency is Drude's, unscreened. All electrons are taken to have one mean free path λ, which isn't calculated. Correlations that make electrons heavier are left out."], "values": {"plasma_frequency_eV": 4.33, "rms_fermi_velocity_1e5_m_per_s": 6.47, "resistivity_times_mean_free_path_1e-16_ohm_m2": 17.7, "lowest_plasma_frequency_eV": 4.27, "highest_plasma_frequency_eV": 4.36, "resistivity_times_mean_free_path_along_best_axis_1e-16_ohm_m2": 17.2, "resistivity_times_mean_free_path_along_worst_axis_1e-16_ohm_m2": 18.0}, "structure": {"cell": {"a": 4.085, "c": 7.067}, "sites": [["Y", "1a", 0, 0, 0], ["Pd", "1c", 0.5, 0.5, 0], ["Pd", "4i", 0, 0.5, 0.292], ["Ga", "1d", 0.5, 0.5, 0.5]], "relaxed_in": "r²SCAN", "starting_structure": "a calculated one from the Alexandria database"}, "ground_state": {"method": "r²SCAN", "program": "dft", "energy_above_hull_meV_per_atom": 50, "magnetic_order": "none"}, "notes_on_the_results": {"notes": ["The plasma frequency is 4.36 eV in the ab plane and 4.27 along c, with a root mean square of 4.33. On their own k-mesh, these sums have 0.29 states per eV and atom at the Fermi level.", "The resistivity times λ is 18.0 × 10⁻¹⁶ Ω m² in the ab plane and 17.2 along c, with a harmonic mean of 17.7."]}, "run_times": {"this_property": ["r²SCAN single point with band energies, 2 runs (7 atoms, 384 k-points): 12 s (bands at 75 k-points) and 14 s (bands at 175 k-points) on 4 vCPUs (AMD EPYC).", "r²SCAN single point with band energies (7 atoms, 384 k-points, bands at 320 k-points): 9 s on 16 vCPUs (AMD EPYC).", "BoltzTraP2, band interpolation and Boltzmann transport, 2 runs (7 atoms, 5 bands): 8 s (75 irreducible k-points) and 8 s (175 irreducible k-points) on 4 vCPUs (AMD EPYC).", "Together these used 5.2 vCPU-minutes."]}}